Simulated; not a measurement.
{"formula": "ZnCrN2", "space_group": "I-42d", "property": "electric field gradients and quadrupole couplings", "method": {"name": "r²SCAN", "program": "dft", "known_error": "In our tests on 74 crystals, none a known magnet or with a U, 83 quadrupole couplings lay typically 10% from the measured ones, but small ones can be far off, and in four salts with nearly degenerate d orbitals Fe's Mössbauer splittings were mostly 1.6 to 3 times too large."}, "notes": ["The gradients are for atoms at rest. Vzz is the tensor's principal value of largest size. A coupling is the size of eQVzz/h, for the isotope's tabulated quadrupole moment Q (Stone, IAEA, INDC(NDS)-0833, 2021).", "The gradients are those of the magnetic state, whose order, uneven filling of the orbitals or slight distortion can give a site a gradient or an asymmetry that the structure's symmetry forbids. Where it makes a site's atoms differ, the largest is given. An NQR line leaves out the hyperfine field of that order, which would split it.", "The remaining notes are on the crystal's structure and ground state.", "r²SCAN can give a metal moments that are too large, or that the real one lacks, and can choose the wrong order."], "caution": "Some of these results are doubtful; see the notes after them.", "structure": {"cell": {"a": 4.48, "c": 8.92}, "sites": [["Zn", "4a", 0, 0, 0], ["Cr", "4b", 0, 0, 0.5], ["N", "8d", 0.2828, 0.25, 0.125]], "relaxed_in": "r²SCAN", "starting_structure": "a calculated one from the Alexandria database"}, "values": {"sites": {"Zn": {"Vzz_1e21_V_per_m2": 1.22, "asymmetry": 0.0, "isotope": "67Zn", "quadrupole_coupling_size_MHz": 3.6, "highest_NQR_line_MHz": 1.08}, "Cr": {"Vzz_1e21_V_per_m2": -2.06, "asymmetry": 0.0, "isotope": "53Cr", "quadrupole_coupling_size_MHz": 7.48, "highest_NQR_line_MHz": 3.74}, "N": {"Vzz_1e21_V_per_m2": -0.6, "asymmetry": 0.16, "Vzz_axis": "at 32° to its shortest bond (to Cr)", "isotope": "14N", "quadrupole_coupling_size_MHz": 0.295, "highest_NQR_line_MHz": 0.233}}}, "ground_state": {"method": "r²SCAN", "program": "dft", "energy_above_hull_meV_per_atom": 56, "magnetic_order": "ferromagnetic"}, "notes_on_the_results": {"notes": ["By Löwdin's projections, N's p orbital along the axis of Vzz holds 1.42 electrons, and the two across it 1.50 each on average. These counts move charge from anions to cations, so they compare only between sites with like neighbours, and to about 0.03 electron. In our tests an imbalance of under 0.2 electron followed the gradient poorly.", "At Zn and Cr, a coarser mesh of k-points may change the gradient by up to a quarter, or by 0.04 × 10²¹ V/m² where it is small.", "The remaining notes are on the crystal's structure and ground state.", "The ground state's bands, in r²SCAN, touch or overlap only slightly, and that functional can close a real gap."]}, "run_times": {"this_property": ["r²SCAN single point with electric field gradients, 2 runs (8 atoms, spin-polarised): 31 s (2,025 k-points) and 80 s (4,500 k-points) on 16 vCPUs.", "r²SCAN single point (8 atoms, 972 k-points, spin-polarised): 98 s on 4 vCPUs (Intel Xeon).", "Together these used 36 vCPU-minutes."]}}